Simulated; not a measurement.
{"what": "Modifying a surface, as before an etch: added O, on bare Pd(111)", "coverage": "3 O atoms in the cell, which is 3.8 per nm², or 1/4 for each (1×1) cell of the unreconstructed face", "series": "The coverage changes, through 1, 3, 4, 6, 9, 12 and 18 in the cell.", "method": "Plane-wave PAW DFT in our DFT code, with a smooth cutoff centred on 570 eV, a shifted 4×4 mesh, a dipole correction, and Gaussian smearing of 0.2 eV, extrapolated to zero. Slabs and gases were relaxed in r²SCAN+rVV10. RPBE and rev-vdW-DF2 are single points on the r²SCAN+rVV10 structures and lattice, and of those only rev-vdW-DF2 has dispersion. The cell keeps the untreated lattice, so a modified layer can be strained. Energies have no zero-point, thermal or spin–orbit terms, and none is a barrier. Each slab's energy had a search for lower electronic states, spin-polarised ones included. Each gas is the lowest of a few shapes, in each functional's own lowest spin, which needn't be the measured ground state.", "starting_surface": "Pd₆₀, over 78.6 Å². The slab was cut from the bulk crystal, with 5 atomic layers. The lowest 2 are held at the bulk's places.", "search": "Basin hopping with short anneals, on the learned potentials PET-MAD-XS and PET-MAD-S (1.6), which have no spin, tried 8,481 structures, with the added atoms on the surface, in its bonds and beneath it. The lowest structures with other added elements were also tried here, first on a learned potential. The surface's own atoms could move, but none was added or lost. A structure didn't count if a molecule had come off, if two like added atoms had bonded, if one lay among the held atoms, or if it stood over 6 Å above the starting top. DFT calculated 16 of them and relaxed 2, with PET-MAD-S choosing the optimiser's steps. The lowest in this cell needn't be the real surface's form, nor one that it can reach.", "known_errors": "This kind's check against measurements passed for structures, and missed for energies and levels. In r²SCAN+rVV10, 25 bond lengths of adatoms on metals, Si and Ge were off by a mean 1.3% (0.03 Å), and the commonest site was right in all 30 layers, though for I on Ni(100) the lowest structure was a rebuilt one, and not the measured overlayer. It overbound H, O, Cl and I on metals by a mean 12% of the bond to the free atom (0.41 eV in 14 cases, against a mark of 8%), and by 28% in the four with a halogen. On those 14, rev-vdW-DF2 erred by 12% and RPBE by 5%. They take the lowest calculated coverage, which can be below the measured one. In r²SCAN+rVV10, eight changes of a work function, ionisation energy or electron affinity were off by a mean 38% (0.51 eV, against a mark of 25%), and 11 of 12 measured signs were right. The largest error was 87% (2.6 eV), for O on diamond, where the search found a rebuilt layer that the real surface needn't have. Against nine measured enthalpies of reactions among main-group gases, the bare electronic energies were off by a mean 2% (0.16 eV) in r²SCAN+rVV10, 8% in RPBE, 5% in rev-vdW-DF2 and 2% in HSE06. Against four of tungsten's fluorides, which also lack spin–orbit coupling, r²SCAN+rVV10 overbound by a mean 7% (0.9 eV). Removal energies haven't been checked against measurements, and aren't etch rates. They can jump by several eV between coverages, with how well the hole heals. Of about 1,600 whose remaining atoms another calculation also reached, a fifth were over 10% lower with the rest in its lowest known form. RPBE's removal energies can be far below the others'. In one test each on Si, TiN and HfO₂, relaxing the slabs in RPBE at its own volume raised them by 1, 5 and 19% (up to 0.65 eV), which closed under a fifth of that difference. A second search, twice as hard and from another seed, ended over 0.05 eV a cell above or below the first in 3 of 78 plain overlayers, and in 33 of 76 rebuilt layers. Those 33 differed by a median 3% of the mean reaction energy (0.04 eV), and four by over 10%. On the same structures and one k-point, VASP differed from our DFT code by a mean 0.7% in both 173 reaction energies (0.01 eV) and 100 removal energies (0.03 eV).", "doubts": ["Some of these results are doubtful; see the notes after them."], "lowest_structure_in_r²SCAN+rVV10": "The added atoms lie on the surface, and break none of its back bonds.", "reaction_energies_eV (negative is downhill)": [{"reaction": "1/2 O₂(g) → O(surface)", "mean_from_the_starting_surface": {"r²SCAN+rVV10": -1.38, "RPBE": -0.87, "rev-vdW-DF2": -1.4}, "methods_on_its_sign": "they agree", "mean_from_1_to_3_in_the_cell": {"r²SCAN+rVV10": -1.4, "RPBE": -0.89, "rev-vdW-DF2": -1.41}}, {"reaction": "O(g) → O(surface)", "mean_from_the_starting_surface": {"r²SCAN+rVV10": -4.22, "RPBE": -3.77, "rev-vdW-DF2": -4.49}, "methods_on_its_sign": "they agree"}, {"reaction": "H₂O(g) → O(surface) + H₂(g)", "mean_from_the_starting_surface": {"r²SCAN+rVV10": 1.1, "RPBE": 1.49, "rev-vdW-DF2": 1.02}, "methods_on_its_sign": "they agree"}], "taking_off_an_atom": {"about": "The energy to take one atom of the surface into the gas, alone or with ligands from within 5 Å. PET-MAD-S ranked up to 12 unlike atoms that have enough within that reach, mostly with only their own and the nearest others, and DFT relaxed what the easiest of those left behind. That had no further search, so each value is an upper bound on its reaction's energy in this cell. A lone atom was taken from a modified site. Bonds and moves are net changes, since a like atom can drop into the hole. Only these products were tried.", "from_this_surface": [{"leaves_as": "Pd(g)", "its_unpaired_electrons_in_r²SCAN+rVV10": 0, "energy_eV": {"r²SCAN+rVV10": 5.75, "RPBE": 3.91, "rev-vdW-DF2": 5.16}, "methods_on_the_sign": "they agree", "bonds_cut": {"Pd–Pd": 9, "Pd–O": 1}, "atoms_tried": 1, "largest_move_of_the_rest_Å": 0.18, "doubts": ["Some of these results are doubtful; see the notes after them."], "with_the_rest_in_its_lowest_known_form": {"about": "Another calculation reached a lower structure of the remaining atoms, by taking PdO off the surface with added O (4 in the cell). Getting there from this one may take several hops, which weren't calculated.", "energy_eV": {"r²SCAN+rVV10": 5.38, "RPBE": 3.87, "rev-vdW-DF2": 4.98}, "doubts": ["Some of these results are doubtful; see the notes after them."], "notes_on_the_results": {"doubts": ["It's magnetic in r²SCAN+rVV10 (18.7 μB over all atoms) but hardly or not at all in RPBE, so that may be r²SCAN's known excess of magnetism.", "In r²SCAN+rVV10 the program warned of: unconfirmed state.", "In RPBE the program warned of: unconfirmed state.", "In rev-vdW-DF2 the program warned of: unconfirmed state."]}}, "notes_on_the_results": {"doubts": ["It's magnetic in r²SCAN+rVV10 (18.1 μB over all atoms) but hardly or not at all in RPBE, so that may be r²SCAN's known excess of magnetism.", "In r²SCAN+rVV10 the program warned of: unconfirmed state.", "In RPBE the program warned of: unconfirmed state.", "In rev-vdW-DF2 the program warned of: unconfirmed state."]}}, {"leaves_as": "PdO(g)", "its_unpaired_electrons_in_r²SCAN+rVV10": 2, "energy_eV": {"r²SCAN+rVV10": 6.25, "RPBE": 4.26, "rev-vdW-DF2": 5.77}, "methods_on_the_sign": "they agree", "bonds_cut": {"Pd–Pd": 9, "Pd–O": 3}, "its_ligands": "It had none of its 1 ligand, and took 1 from other atoms.", "atoms_tried": 2, "largest_move_of_the_rest_Å": 0.1, "doubts": ["Some of these results are doubtful; see the notes after them."], "notes_on_the_results": {"doubts": ["It's magnetic in r²SCAN+rVV10 (20.0 μB over all atoms) but hardly or not at all in RPBE, so that may be r²SCAN's known excess of magnetism.", "In r²SCAN+rVV10 the program warned of: unconfirmed state.", "In RPBE the program warned of: unconfirmed state.", "In rev-vdW-DF2 the program warned of: unconfirmed state."]}}], "from_the_starting_surface": [{"leaves_as": "Pd(g)", "its_unpaired_electrons_in_r²SCAN+rVV10": 0, "energy_eV": {"r²SCAN+rVV10": 5.48, "RPBE": 3.9, "rev-vdW-DF2": 4.99}, "methods_on_the_sign": "they agree", "bonds_cut": {"Pd–Pd": 9}, "atoms_tried": 1, "largest_move_of_the_rest_Å": 0.06, "doubts": ["Some of these results are doubtful; see the notes after them."], "notes_on_the_results": {"doubts": ["It's magnetic in r²SCAN+rVV10 (23.8 μB over all atoms) but hardly or not at all in RPBE, so that may be r²SCAN's known excess of magnetism.", "In r²SCAN+rVV10 the program warned of: unconfirmed state.", "In RPBE the program warned of: unconfirmed state.", "In rev-vdW-DF2 the program warned of: unconfirmed state."]}}]}, "the_modified_layer": {"about": "All in r²SCAN+rVV10, as means over each group. For the surface's own atoms, two numbers are the values before and after the modification. Bonds are judged by distance. A back bond joins two of the starting surface's atoms, other than H and terminal groups, and counts as broken once it's 25% longer or another atom has gone into it. ICOHP (more negative for a stronger covalent bond, and not a bond energy) and the bond order ICOBI come from our DFT code's own, still provisional projection, and compare only between bonds of the same elements. Bader's charges are left out where their basins are in doubt. Löwdin's depend on the projection, and show only trends.", "added_atoms": [{"atoms": "3 O, bonded to 3 Pd, in an fcc hollow", "height_over_those_Å": 1.12, "Bader_charge_e": -0.74, "Löwdin_charge_e": -0.64, "O–Pd": {"length_Å": 1.978, "ICOHP_eV": -3.04, "ICOBI": 0.41}}], "lowest_and_highest_added_atom_over_the_starting_top_Å": [1.16, 1.16], "mean_distance_to_the_nearest_like_added_atom_Å": {"O": 5.5}, "the_surface's_atoms": [{"atoms": "9 Pd, bonded to 1 O of the added atoms", "rise_Å": 0.04, "Bader_charge_e": [-0.04, 0.24], "change_of_Löwdin_charge_e": 0.27, "size_of_the_Hirshfeld_moment_μB": [0.35, 0.06], "back_bonds_an_atom": {"before": 9.0, "kept": 9.0}, "kept_back_bonds": {"to": "Pd", "length_Å": [2.754, 2.76], "ICOHP_eV": [-0.91, -0.81], "ICOBI": [0.171, 0.153]}}], "broken_back_bonds_in_the_cell": 0, "the_cell's_net_and_summed_absolute_moments_μB": {"before": [24.22, 24.2], "after": [18.61, 18.7]}}, "levels_eV": {"work_function_before_and_after": {"r²SCAN+rVV10": [5.26, 5.83], "RPBE": [5.03, 5.5], "rev-vdW-DF2": [5.5, 5.95]}, "its_change": {"r²SCAN+rVV10": 0.58, "RPBE": 0.47, "rev-vdW-DF2": 0.45}}, "other_structures": {"others_that_r²SCAN+rVV10_relaxed_to_within_0.01_to_0.2_eV_a_cell": 0, "some_with_other_sites_or_bonds (which needn't be the next lowest)": [{"r²SCAN+rVV10_energy_above_this_one_eV_a_cell": 0.27, "added_atoms": "3 O bonded to 3 Pd. Broken bonds of the surface's own: 12. New ones: 12."}]}, "structure": {"about": "Relaxed in r²SCAN+rVV10, in Cartesian Å, and without its 36 deepest atoms.", "cell": [[9.529, 0.0, 0.0], [-4.765, 8.253, 0.0], [0.0, 0.0, 28.0]], "added": ["O 2.38 1.38 12.14", "O 2.38 6.88 12.14", "O -2.38 4.13 12.14"], "others": ["Pd -3.20 8.22 11.02", "Pd 1.57 5.47 11.02", "Pd 6.33 2.72 11.02", "Pd -3.20 5.54 11.02", "Pd 1.57 2.79 11.02", "Pd 6.33 0.04 11.02", "Pd 4.01 1.38 11.02", "Pd 4.01 6.88 11.02", "Pd -0.75 4.13 11.02", "Pd -0.79 1.38 10.95", "Pd -0.79 6.88 10.95", "Pd 3.97 4.13 10.95", "Pd -3.97 6.88 8.80", "Pd 0.79 4.13 8.80", "Pd 5.56 1.38 8.80", "Pd 0.79 1.38 8.71", "Pd -1.59 2.75 8.71", "Pd 3.18 0.00 8.71", "Pd 3.18 5.50 8.71", "Pd 0.79 6.88 8.71", "Pd 5.56 4.13 8.71", "Pd -1.59 5.50 8.71", "Pd 3.18 2.75 8.71", "Pd 7.94 0.00 8.71"]}, "notes_on_the_results": {"doubts": ["It's magnetic in r²SCAN+rVV10 (18.7 μB over all atoms) but hardly or not at all in RPBE, so that may be r²SCAN's known excess of magnetism.", "In r²SCAN+rVV10 the program warned of: unconfirmed state.", "In RPBE the program warned of: unconfirmed state.", "In rev-vdW-DF2 the program warned of: unconfirmed state.", "Of the starting surface: It's magnetic in r²SCAN+rVV10 (24.2 μB over all atoms) but hardly or not at all in RPBE, so that may be r²SCAN's known excess of magnetism."]}, "run_times": ["r²SCAN+rVV10 relaxation of the starting surface in our DFT code, with other functionals' single points (60 atoms): 1,795 s on 16 vCPUs (AMD EPYC).", "r²SCAN+rVV10 relaxations of a gas in our DFT code, with other functionals' single points, 6 runs (1 to 3 atoms): 29 to 807 s each on 8 vCPUs (AMD EPYC).", "relaxations with the treatment undone, on the learned potential PET-MAD-S (1.6): 27 s on 32 vCPUs (Intel Xeon).", "r²SCAN+rVV10 relaxations of the surfaces that products leave behind, in our DFT code, with other functionals' single points, 2 runs (59 to 61 atoms): 1,076 to 2,643 s each on 32 vCPUs (AMD EPYC).", "basin hopping on the learned potentials PET-MAD-XS and PET-MAD-S (1.6), 2 runs (63 atoms): 602 to 775 s each on 16 vCPUs (AMD EPYC, Intel Xeon).", "r²SCAN+rVV10 relaxations of a coverage's candidates in our DFT code, with other functionals' single points (63 atoms): 3,327 s on 32 vCPUs (AMD EPYC).", "relaxations with a learned potential, and not DFT (63 atoms): 1 s on one shared H100."]}